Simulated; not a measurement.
{"formula": "NaBa2NpO6", "space_group": "Fm-3m", "property": "relaxed structure and formation energy", "method": {"name": "r²SCAN", "program": "dft", "known_error": "On compounds of Pa to Cm in our tests, with or without rVV10, it missed over 50 measured formation enthalpies by 0.07 to 0.08 eV per atom and 147 volumes by 2.2% on average."}, "notes": ["A learned potential took the relaxation's first steps, and DFT finished it. No distortion of lower symmetry was looked for, except any that an order of spins or orbitals brings, so the crystal may be unstable against one.", "The values with spin–orbit coupling rest on a further run, with no atom moved. All the others leave it out. With Pa to Cm we haven't tested the coupling's effect on the formation energy against measurement, and it can differ much between functionals and between programs.", "The hull is built from a list of measured and predicted phases of these elements, in the same method. Most of those were relaxed by a learned potential and then loosely by DFT, which in a few left the potential's cell as it was.", "In our tests the cohesive energies of Th to Cm missed by up to 1 eV per atom.", "The formation energy is relative to bcc Na, bcc Ba, α-Np and O₂ molecules.", "Our list of phases has no other structure of this formula, so none was compared.", "Neptunium has no stable isotope, so this crystal is radioactive.", "Where empty 5f levels set the gap, that in r²SCAN can be far narrower than a hybrid functional's, and we haven't tested it against measurement.", "With spin–orbit coupling a gap in r²SCAN is usually too narrow, so it needn't be nearer the real one than the gap without."], "values": {"formation_energy_eV_per_atom": -2.898, "energy_above_hull_meV_per_atom": 0, "cohesive_energy_eV_per_atom": 5.55, "band_gap_eV": 1.35, "gap_is_direct": true, "least_direct_gap_eV": 1.35, "density_g_per_cm3": 6.69, "volume_Å3_per_atom": 15.65, "magnetic_order": "none", "formation_energy_with_spin_orbit_eV_per_atom": -2.943, "band_gap_with_spin_orbit_eV": 1.0, "least_direct_gap_with_spin_orbit_eV": 1.0, "dimensions_of_bonding": 3, "is_polar": false, "nearest_neighbours_Å": {"Np–O": 2.0, "Na–O": 2.27, "Ba–O": 3.03}, "neighbours": {"Na": "6 O at 2.27 Å [NaO₆ octahedron]", "Ba": "12 O at 3.03 Å [BaO₁₂ cuboctahedron]", "Np": "6 O at 2.00 Å [NpO₆ octahedron]", "O": "1 Np at 2.00 Å, 1 Na at 2.27 Å and 4 Ba at 3.03 Å"}, "shortest_distances_of_other_pairs_Å": {"Na–Ba": 3.7, "Ba–Np": 3.7}, "lowest_mixture_of_other_formulas": [{"formula": "Ba2NpO5", "space_group": "C2/c", "share_of_atoms": 0.64, "formation_energy_eV_per_atom": -3.254, "structure_is_from": "Alexandria"}, {"formula": "Na5NpO6", "space_group": "C2/m", "share_of_atoms": 0.24, "formation_energy_eV_per_atom": -2.271, "structure_is_from": "the Materials Project"}, {"formula": "BaO2", "space_group": "I4/mmm", "share_of_atoms": 0.12, "formation_energy_eV_per_atom": -2.087, "structure_is_from": "the Materials Project"}], "energy_above_that_mixture_meV_per_atom": -20}, "structure": {"cell": {"a": 8.555}, "sites": [["Na", "4a", 0, 0, 0], ["Ba", "8c", 0.25, 0.25, 0.25], ["Np", "4b", 0.5, 0.5, 0.5], ["O", "24e", 0.2657, 0, 0]], "relaxed_in": "r²SCAN", "before_relaxation": {"source": "a guess, made by putting other elements into another crystal's structure, and relaxing or resizing it with learned potentials", "space_group": "Fm-3m", "cell": {"a": 8.538}, "sites": [["Na", "4a", 0, 0, 0], ["Ba", "8c", 0.25, 0.25, 0.25], ["Np", "4b", 0.5, 0.5, 0.5], ["O", "24e", 0.2657, 0, 0]]}}, "notes_on_the_results": {"notes": ["Through its 6 O, Na shares faces with 8 Ba, and corners with 6 Np. Through its 12 O, Ba shares faces with 4 Na, 6 Ba and 4 Np, and corners with 12 Ba. Through its 6 O, Np shares faces with 8 Ba, and corners with 6 Na.", "The relaxed crystal is itself among the listed phases, one built by analogy with a form of NaBa₂UO₆.", "No moments survive from a start with parallel spins.", "The band gap is direct, at a point near k = (0.59, 0.59, 0). The conduction bands are as low at Γ, to within 0.01 eV. Here k is in the reciprocal axes of the conventional cell."]}, "run_times": {"relaxation_and_ground_state": ["The learned potential PET-OMat, first guess at the structure, which DFT may not use (10 atoms): 6 s on 4 vCPUs (AMD EPYC).", "r²SCAN single point, 4 runs (10 atoms): from 5 s (4×4×4 k-mesh) to 33 s (4×4×4 k-mesh, spin-polarised) on 4 vCPUs (Intel Xeon), summing to 59 s.", "r²SCAN relaxation (10 atoms, 4×4×4 k-mesh, 4 steps): 15 s on 4 vCPUs (Intel Xeon).", "r²SCAN single point with band energies, 2 runs (10 atoms, 4×4×4 k-mesh): 10 s (bands at 33 k-points) and 10 s (bands at 28 k-points) on 4 vCPUs (Intel Xeon).", "r²SCAN+SOC single point with band energies (10 atoms, 4×4×4 k-mesh, bands at 9 k-points): 31 s on 4 vCPUs (Intel Xeon).", "r²SCAN+SOC single point with band energies (10 atoms, 4×4×4 k-mesh, with a search for the band edges over many further k-points): 24 s on 16 vCPUs (Intel Xeon).", "Together these used 15 vCPU-minutes."]}}